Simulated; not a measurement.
{"formula": "Zr4Ge3Si", "space_group": "Pm", "property": "orbital make-up of the electronic states", "method": {"name": "r²SCAN, with Löwdin's projections of the states", "program": "our DFT code", "known_error": "In our tests on 61 crystals, our DFT code and VASP agreed within 0.05 eV on a centre and 1 point on a share nine times in ten, but another choice of orbitals often changes a share by 10 to 60% of itself, and typically moves a centre by 0.1 eV, or by 0.3 for an early metal's d and 0.7 for a metal's p."}, "notes": ["Our DFT code projects the states on free atoms' orbitals, made orthogonal by Löwdin's method, and our own script averages over energy, so counts and shares are approximate.", "A shell's centre is the mean energy of the middle 80% of its filled states, over all its element's atoms, and its marks are the means around their 10% and 90% points. Its count includes its share of the bonds, so a formally empty shell has one too.", "Energies are from the Fermi level, and states are counted down to −17 eV. A shell may have gaps between its marks, so its centre is a mean and needn't be a level. Weight in a distant band can pull a mark far out, and the centre too.", "Densities of states are of both spins, and are converged to about 5%, except beside narrow peaks and in dips. Those at the Fermi level are averaged over about 0.1 eV, so beside a steep edge they take in its tail.", "The rest of the states lies in shells that aren't named, such as most elements' outer s, or in no orbital, as between the atoms. Most metals' empty p shells aren't projected on, so their neighbours' counts and shares take in part of that weight."], "values": {"filled_shells": {"Zr 4d": {"electrons_per_atom": 3.2, "centre_eV": -2.36, "lower_mark_eV": -6.6, "upper_mark_eV": -0.6}, "Ge 4s": {"electrons_per_atom": 1.3, "centre_eV": -9.55, "lower_mark_eV": -11.5, "upper_mark_eV": -5.9}, "Ge 4p": {"electrons_per_atom": 2.9, "centre_eV": -3.64, "lower_mark_eV": -7.0, "upper_mark_eV": -1.7}, "Si 3p": {"electrons_per_atom": 2.8, "centre_eV": -3.62, "lower_mark_eV": -7.2, "upper_mark_eV": -1.7}}, "states_at_the_fermi_level_per_eV_per_atom": 0.18, "mean_states_per_eV_per_atom_in_ranges_from_the_fermi_level": {"−1.5 to 0 eV": 0.44, "−0.3 to 0 eV": 0.23, "0 to 0.3 eV": 0.23, "0 to 1.5 eV": 0.5}, "shares_at_the_fermi_level_percent": {"Zr 4d": 80, "Ge 4p": 10, "Si 3p": 4, "Ge 4s": 1, "the rest": 5}, "states_at_the_fermi_level_per_eV_per_atom_of_its_element": {"Zr 4d": 0.29, "Ge 4s": 0.005, "Ge 4p": 0.05, "Si 3p": 0.053}}, "structure": {"cell": {"a": 5.386, "b": 3.877, "c": 7.089, "beta": 90.18}, "sites": [["Zr", "1a", 0, 0, 0], ["Zr", "1a", 0.2386, 0, 0.5112], ["Zr", "1b", 0.4924, 0.5, 0.8562], ["Zr", "1b", 0.7383, 0.5, 0.3608], ["Ge", "1a", 0.5216, 0, 0.1338], ["Ge", "1a", 0.7253, 0, 0.6378], ["Ge", "1b", 0.2157, 0.5, 0.2307], ["Si", "1b", 0.0124, 0.5, 0.7276]], "relaxed_in": "r²SCAN", "starting_structure": "a calculated one from the Open Quantum Materials Database"}, "ground_state": {"method": "r²SCAN", "program": "our DFT code", "energy_above_hull_meV_per_atom": 5, "magnetic_order": "none"}, "notes_on_the_results": {"notes": ["Within 1.5 eV of the Fermi level the density of states, per eV and atom and averaged over about 0.1 eV, is highest (0.73) at the upper end of that range. Within 1.5 eV of the Fermi level it is lowest (0.15) at −0.05 eV."]}, "run_times": {"this_property": ["Our DFT code, r²SCAN single point with density of states (8 atoms, 315 k-points, 2,040-point k-mesh for the density of states): 45 s on 16 vCPUs (AMD EPYC)."]}}